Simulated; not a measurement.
{"formula": "Hg2OI", "space_group": "C2/c", "property": "refractive index and optical absorption", "method": {"name": "r²SCAN+rVV10 by independent particles, moved to HSE06's gap, without excitons, local fields, phonons or spin–orbit coupling", "program": "dft", "known_error": "In our tests on 54 crystals with direct gaps over 1.2 eV, it missed the refractive index measured below the gap by 3% on average, while Abbe numbers were about a quarter too high, and absorption near the edge was often only half the measured."}, "notes": ["If p, d or f levels of Hg and I form a band edge, spin–orbit coupling mixes them, which can brighten a weak or forbidden transition, though not one that parity forbids, and can shrink the spread between polarisations.", "The onsets share the error of HSE06's gap. In our tests on 150 semiconductors to which it gave 1 to 4 eV, HSE06 missed the measured gap by 0.3 eV on average, and was up to about 1 eV too narrow in ionic ones.", "Coordinates of k are in the reciprocal axes of the conventional cell.", "The remaining notes are on the crystal's structure and ground state.", "The gap in r²SCAN+rVV10 is typically 20 to 30% too narrow, by our tests."], "caution": "Some of these results are doubtful; see the notes after them.", "values": {"refractive_index_at_long_wavelengths": 2.61, "electronic_permittivity": 6.82, "refractive_index_at_589_nm": 3.03, "refractive_index_at_589_nm_by_polarisation": {"perpendicular to the ab plane": 2.71, "along b": 2.98, "along a": 3.37}, "birefringence_at_long_wavelengths": 0.466, "birefringence_at_589_nm": 0.659, "abbe_number": null, "onset_of_direct_absorption_at_1_per_μm_eV": 1.99, "onset_above_band_gap_eV": 0.38, "onset_of_direct_absorption_at_10_per_μm_eV": 2.62, "direct_absorption_at_589_nm_per_μm": 4.2, "efficiency_of_an_ideal_solar_cell_0.5_μm_thick_by_direct_absorption_percent": 18.4}, "structure": {"cell": {"a": 17.798, "b": 6.985, "c": 6.619, "beta": 101.97}, "sites": [["Hg", "8f", 0.0735, 0.161, 0.2772], ["Hg", "8f", 0.2477, 0.0978, 0.7251], ["O", "8f", 0.1966, 0.1453, 0.3359], ["I", "8f", 0.1115, 0.3293, 0.8157]], "relaxed_in": "r²SCAN+rVV10", "starting_structure": "a measured one from the Crystallography Open Database"}, "ground_state": {"method": "r²SCAN+rVV10", "program": "dft", "energy_above_hull_meV_per_atom": 0, "magnetic_order": "none"}, "notes_on_the_results": {"notes": ["Every transition is moved up by 0.50 eV, which makes the least direct gap 1.79 eV, as in HSE06. The band gap in HSE06 is 1.60 eV, and without phonons nothing is absorbed between the two.", "The transition across r²SCAN+rVV10's least direct gap, at the zone-boundary point k = (1, 0, 0), is forbidden or nearly so: its Kane energy 2|p|²/m is under 0.01 eV. The first transition at that point whose mean Kane energy is 1 eV or more lies 1.07 eV higher.", "Some polarisation reaches 1 per μm at 1.96 eV, and at 2.06 eV all of them do, a spread of 0.09 eV. The first polarisation lies along a and the last nearly perpendicular to the ab plane, 83° apart.", "Up to 9 eV, the mean ε₂, smoothed, has peaks of 8.4 at 4.4 eV and 5.8 at 6.4 eV.", "Light of 589 nm lies above the direct gap, so the index there is the real part of a complex one, which we haven't tested and which can change fast with the wavelength. The mean index rises by 0.2303 from 656 to 486 nm, for an Abbe number of 8.8, which doesn't count, since the crystal absorbs at or near those wavelengths.", "Sunlight (AM1.5G) offers 25.4 mA/cm² above the band gap of 1.60 eV, of which a film 500 nm thick on a mirror, with no reflection at its front, absorbs 15.5 by direct transitions. With only the radiative loss of a perfect absorber with that gap, a film's efficiency would be 18.4%.", "Spin–orbit coupling, which is left out, narrows the least direct gap by 0.05 eV, and may move the onsets by as much.", "The remaining notes are on the crystal's structure and ground state.", "An estimate puts this formula's other structure higher. It rests on a stored DFT result in the DFT code's r²SCAN+D4, shifted by a fit to the scale of the DFT code's r²SCAN+rVV10. Only the shift depends on a structure that a learned potential relaxed."]}, "run_times": {"this_property": ["HSE06 single point with band energies (16 atoms, 48 k-points, bands at 5 k-points): 60 s on 32 vCPUs (AMD EPYC).", "r²SCAN+rVV10 single point with independent-particle optics, 2 runs (16 atoms, 48 k-points): 44 s (1 k-point for the optics, 25 empty bands) and 16 min (74 empty bands) on 4 vCPUs (AMD EPYC).", "Together these used 98 vCPU-minutes."]}}